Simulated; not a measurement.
{"formula": "MnAu5Zn6", "space_group": "Immm", "property": "electric field gradients and quadrupole couplings", "method": {"name": "r²SCAN", "program": "dft", "known_error": "These runs use the DFT code's usual PAW data, as the ground state did."}, "notes": ["The gradients are for atoms at rest. Vzz is the tensor's principal value of largest size. A coupling is the size of eQVzz/h, for the isotope's tabulated quadrupole moment Q (Stone, IAEA, INDC(NDS)-0833, 2021). A site's number counts its element's sites in the structure's order.", "Spin–orbit coupling is left out, which can move the gradients at and beside Au. In our tests it moved some heavy elements' by next to nothing, and Bi's in Bi₂Se₃ by over half.", "The gradients are those of the magnetic state, whose order, uneven filling of the orbitals or slight distortion can give a site a gradient or an asymmetry that the structure's symmetry forbids. Where it makes a site's atoms differ, the largest is given. An NQR line leaves out the hyperfine field of that order, which would split it.", "The remaining notes are on the crystal's structure and ground state.", "r²SCAN can give a metal moments that are too large, or that the real one lacks, and can choose the wrong order."], "caution": "Some of these results are doubtful; see the notes after them.", "values": {"sites": {"Mn": {"Vzz_1e21_V_per_m2": 2.89, "asymmetry": 0.71, "isotope": "55Mn", "quadrupole_coupling_size_MHz": 23.0, "highest_NQR_line_MHz": 6.4}, "Au1": {"Vzz_1e21_V_per_m2": -2.39, "asymmetry": 0.51, "Vzz_axis": "along b", "isotope": "197Au", "quadrupole_coupling_size_MHz": 31.6, "highest_NQR_line_MHz": 16.5}, "Au2": {"Vzz_1e21_V_per_m2": 9.82, "asymmetry": 0.07, "Vzz_axis": "along b", "isotope": "197Au", "quadrupole_coupling_size_MHz": 130, "highest_NQR_line_MHz": 65.0}, "Au3": {"Vzz_1e21_V_per_m2": 5.39, "asymmetry": 0.43, "Vzz_axis": "along b", "isotope": "197Au", "quadrupole_coupling_size_MHz": 71.3, "highest_NQR_line_MHz": 36.7}, "Zn1": {"Vzz_1e21_V_per_m2": -0.8, "asymmetry": 0.69, "isotope": "67Zn", "quadrupole_coupling_size_MHz": 2.37, "highest_NQR_line_MHz": 0.66}, "Zn2": {"Vzz_1e21_V_per_m2": -1.47, "asymmetry": 0.92, "isotope": "67Zn", "quadrupole_coupling_size_MHz": 4.35, "highest_NQR_line_MHz": 1.16}}}, "structure": {"cell": {"a": 4.129, "b": 7.279, "c": 12.378}, "sites": [["Mn", "2a", 0, 0, 0], ["Au", "2d", 0.5, 0, 0.5], ["Au", "4i", 0, 0, 0.3221], ["Au", "4j", 0.5, 0, 0.1519], ["Zn", "4h", 0, 0.2365, 0.5], ["Zn", "8l", 0, 0.2581, 0.1666]], "relaxed_in": "r²SCAN", "starting_structure": "a calculated one from the Alexandria database"}, "ground_state": {"method": "r²SCAN", "program": "dft", "energy_above_hull_meV_per_atom": 27, "magnetic_order": "ferromagnetic"}, "notes_on_the_results": {"notes": ["By Löwdin's projections in the DFT code, Au1's d orbitals hold 9.77 electrons, and dxy + dx²−y² − (dxz + dyz)/2 − dz² is +0.01, with z along the axis of Vzz; Au2's d orbitals hold 9.78 electrons, and dxy + dx²−y² − (dxz + dyz)/2 − dz² is 0.00, with z along the axis of Vzz; Au3's d orbitals hold 9.75 electrons, and dxy + dx²−y² − (dxz + dyz)/2 − dz² is −0.02, with z along the axis of Vzz. These counts move charge from anions to cations, so they compare only between sites with like neighbours, and to about 0.03 electron. A positive imbalance makes Vzz more positive, but uneven p orbitals, which aren't counted, often outweigh it.", "The gradient at Au1, Au2 and Au3 is less sure than the known error says. Those of linear gold(I) were 11 to 38% too small, and those of square-planar gold(III) up to 1.9 mm/s off, most of all where the measured one is near zero.", "At Mn, Zn1 and Zn2, a coarser mesh of k-points may change the gradient by up to a quarter, or by 0.04 × 10²¹ V/m² where it is small.", "Where the asymmetry is near 1, Vzz's sign and axis say little."]}, "run_times": {"this_property": ["r²SCAN single point with electric field gradients (12 atoms, 1,080 k-points, spin-polarised): 54 s on 16 vCPUs (Intel Xeon).", "r²SCAN single point with electric field gradients on a coarser k-mesh as a check (12 atoms, 480 k-points, spin-polarised): 82 s on 4 vCPUs (Intel Xeon).", "r²SCAN single point (12 atoms, 480 k-points, spin-polarised): 57 s on 16 vCPUs (Intel Xeon).", "Together these used 35 vCPU-minutes."]}}